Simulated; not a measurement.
{"formula": "TlPuGeS3", "space_group": "P2_1/m", "property": "Bader charges", "method": {"name": "r²SCAN+rVV10, with Bader's analysis of the density", "program": "our DFT code", "known_error": "In our tests on over 100 crystals, our DFT code's and VASP's mean charges of an element differed by 0.01 e in the median, and by about 0.3 e at most, in perchlorates, where our DFT code's match a calculation with all the electrons."}, "notes": ["Sites are numbered by element in the order of the structure's list, and are given only where an element's atoms differ by 0.05 e or more.", "A Bader charge is not an oxidation state: in a salt it's usually smaller, and in an alloy it also counts how the atoms share the space.", "Our own script averages the atoms' charges, and gives any maximum of the density on a bond between two like atoms of a non-metal or metalloid to those atoms.", "The values leave out spin–orbit coupling.", "The remaining notes are on the crystal's structure and ground state.", "A partly filled 5f shell has several states in r²SCAN, and a calculation can end in one that is up to 0.1 eV per atom above the lowest, with another gap and another ranking of the magnetic orders.", "r²SCAN puts the filled 5f levels of plutonium too high and the empty ones too low, so the real gap may be much wider than r²SCAN's.", "The ground state's band edges weren't searched for again with spin–orbit coupling, so its gap with that may be too wide. The ground state's two gaps alone don't show whether spin–orbit coupling has inverted the bands.", "With spin–orbit coupling a gap in r²SCAN+rVV10 is usually too narrow, unless the bands are inverted, so it needn't be nearer the real one than the gap without.", "r²SCAN+rVV10 can choose the wrong magnetic order, or give one to a crystal that really has none."], "caution": "The crystal's structure or ground state is in some doubt; see the notes after the results.", "structure": {"cell": {"a": 9.002, "b": 3.886, "c": 9.129, "beta": 100.89}, "sites": [["Tl", "2e", 0.1786, 0.25, 0.1681], ["Pu", "2e", 0.1784, 0.25, 0.6319], ["Ge", "2e", 0.5353, 0.25, 0.1239], ["S", "2e", 0.4892, 0.25, 0.7114], ["S", "2e", 0.7986, 0.25, 0.1435], ["S", "2e", 0.864, 0.25, 0.5868]], "relaxed_in": "r²SCAN+rVV10", "starting_structure": "a calculated one from the Alexandria database"}, "values": {"mean_charges_e": {"Tl": 0.63, "Pu": 1.79, "Ge": 0.75, "S": -1.06}, "charges_of_unlike_sites_e": {"S1": -0.92, "S2": -1.07, "S3": -1.17}, "mean_basin_volumes_Å3": {"Tl": 30.6, "Pu": 20.3, "Ge": 17.9, "S": 29.3}}, "ground_state": {"method": "r²SCAN+rVV10", "program": "our DFT code", "energy_above_hull_meV_per_atom": 88, "magnetic_order": "antiferromagnetic"}, "notes_on_the_results": {"notes": ["The remaining notes are on the crystal's structure and ground state.", "The crystal's strongest bonds, judged by their lengths, formed layers before its relaxation, and now form a three-dimensional network.", "The ground state's moments on plutonium are the spins alone, without the orbital moments that spin–orbit coupling brings. The real moments on plutonium, and their order, may be quite different, or they may vanish.", "In its magnetic order, a distortion strains the crystal by up to 0.2% and shifts atoms by up to 0.02 Å, which is averaged out in the structure that is given."]}, "run_times": {"this_property": ["Our DFT code, r²SCAN+rVV10 single point with Bader charges (48 atoms, 36 k-points, spin-polarised): 37 min on 16 vCPUs (Intel Xeon)."]}}